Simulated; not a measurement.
{"formula": "HgCr4Se8", "space_group": "F-43m", "property": "band gap", "method": {"name": "HSE06, without phonons or spin–orbit coupling", "program": "dft", "known_error": "In our tests HSE06 left no gap in two magnets that are measured to have one of about 1 eV or more."}, "notes": ["The calculation keeps the crystal's symmetry, so it could miss a gap that needs orbitals or charges to order, or atoms to pair.", "The remaining notes are on the crystal's structure and ground state.", "Without a U, r²SCAN can turn an insulating sulfide or selenide with moments into a metal, as r²SCAN did GaV₄S₈ in our tests, though most such metals had no gap in HSE06 either.", "r²SCAN can give a metal moments that are too large, or that the real one lacks, and can choose the wrong order."], "structure": {"cell": {"a": 10.54}, "sites": [["Hg", "4a", 0, 0, 0], ["Cr", "16e", 0.3823, 0.3823, 0.3823], ["Se", "16e", 0.1407, 0.1407, 0.1407], ["Se", "16e", 0.6191, 0.6191, 0.6191]], "relaxed_in": "r²SCAN", "starting_structure": "a calculated one from the Alexandria database"}, "values": {"band_gap_eV": 0.0}, "ground_state": {"method": "r²SCAN", "program": "dft", "energy_above_hull_meV_per_atom": 37, "band_gap_eV": 0.0, "band_gap_with_spin_orbit_eV": 0.0, "magnetic_order": "ferromagnetic"}, "notes_on_the_results": {"notes": ["It isn't counted as a half-metal in HSE06: the minority spin has a gap of 1.30 eV, but the Fermi level lies at or beyond its lower edge."]}, "run_times": {"this_property": ["HSE06 single point with band energies (13 atoms, 4×4×4 k-mesh, bands at 2 k-points, spin-polarised): 1.9 min on 16 vCPUs (Intel Xeon).", "HSE06 single point with band energies (13 atoms, 4×4×4 k-mesh, bands at 2 k-points, spin-polarised): 2.1 min on 32 vCPUs (Intel Xeon).", "PBEsol+U single point, 6 runs (13 atoms, 2×2×2 k-mesh, spin-polarised): 7 to 14 s each on 4 vCPUs (Intel Xeon), summing to 69 s.", "PBEsol+U search for the lowest filling of the orbitals (13 atoms, 2×2×2 k-mesh, spin-polarised, light settings): 9 s on 4 vCPUs (Intel Xeon).", "Together these used 1.7 vCPU-hours."]}}